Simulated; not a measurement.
{"formula": "C9H19O4PSi", "space_group": "P2_1", "property": "electric field gradients and quadrupole couplings", "method": {"name": "r²SCAN+rVV10", "program": "dft", "known_error": "In our tests on 74 crystals, 83 quadrupole couplings of various elements lay typically 10% from the measured ones, and within 25% four times in five, though small ones can be far off."}, "notes": ["The gradients are for atoms at rest. Vzz is the tensor's principal value of largest size. A coupling is the size of eQVzz/h, for the isotope's tabulated quadrupole moment Q (Stone, IAEA, INDC(NDS)-0833, 2021). A site's number counts its element's sites in the structure's order.", "Our tests had no ²H. Where water or a CH₃, NH₃ or NH₄ group turns, a measured coupling is an average, and can be far smaller.", "The remaining notes are on the crystal's structure and ground state.", "In a crystal of molecules, the gap in r²SCAN+rVV10 was typically 35 to 45% narrower than by G₀W₀ in our tests."], "caution": "Some of these results are doubtful; see the notes after them.", "structure": {"cell": {"a": 9.07, "b": 7.32, "c": 9.693, "beta": 102.45}, "sites": [["H", "2a", 0.0293, 0, 0.1059], ["H", "2a", -0.0247, 0.709, 0.4032], ["H", "2a", -0.0048, 0.4681, 0.3949], ["H", "2a", 0.0404, 0.5824, 0.5602], ["H", "2a", 0.0643, 0.8938, 0.8695], ["H", "2a", 0.09, 0.4433, 0.779], ["H", "2a", 0.1046, 0.3242, 0.9394], ["H", "2a", 0.2121, 0.851, 0.7808], ["H", "2a", 0.2502, 0.9663, 0.9455], ["H", "2a", 0.2547, 0.2551, 0.1723], ["H", "2a", 0.3033, 0.045, 0.2668], ["H", "2a", 0.3032, 0.0821, 0.6372], ["H", "2a", 0.2979, 0.1959, 0.7989], ["H", "2a", 0.3592, 0.8165, 0.5034], ["H", "2a", 0.4351, 0.2288, 0.2896], ["H", "2a", 0.4275, 0.521, 0.8589], ["H", "2a", 0.4569, 0.4406, 0.0358], ["H", "2a", 0.464, 0.208, 0.7273], ["H", "2a", 0.5036, 0.6668, 1.0022], ["Si", "2a", 0.2267, 0.6327, 0.9742], ["C", "2a", 0.043, 0.5921, 0.4486], ["C", "2a", 0.0854, 0.4589, 0.8901], ["C", "2a", 0.1835, 0.8575, 0.8847], ["C", "2a", 0.2055, 0.6227, 0.4338], ["C", "2a", 0.2124, 0.6482, 0.2856], ["C", "2a", 0.219, 0.6506, 0.1617], ["C", "2a", 0.3158, 0.1929, 0.2704], ["C", "2a", 0.341, 0.2011, 0.7028], ["C", "2a", 0.4221, 0.558, 0.967], ["P", "2a", 0.3222, 0.4169, 0.4867], ["O", "2a", 0.2502, 0.257, 0.3843], ["O", "2a", 0.2636, 0.7708, 0.523], ["O", "2a", 0.2779, 0.3654, 0.6303], ["O", "2a", 0.4849, 0.4481, 0.4945]], "relaxed_in": "r²SCAN+rVV10", "starting_structure": "a measured one from the Crystallography Open Database"}, "values": {"sites": {"H1": {"Vzz_1e21_V_per_m2": 2.89, "asymmetry": 0.03, "isotope": "2H", "quadrupole_coupling_size_MHz": 0.2, "highest_NQR_line_MHz": 0.151}, "H2": {"Vzz_1e21_V_per_m2": 2.81, "asymmetry": 0.04, "isotope": "2H", "quadrupole_coupling_size_MHz": 0.194, "highest_NQR_line_MHz": 0.147}, "H3": {"Vzz_1e21_V_per_m2": 2.82, "asymmetry": 0.04, "isotope": "2H", "quadrupole_coupling_size_MHz": 0.195, "highest_NQR_line_MHz": 0.148}, "H4": {"Vzz_1e21_V_per_m2": 2.83, "asymmetry": 0.03, "isotope": "2H", "quadrupole_coupling_size_MHz": 0.196, "highest_NQR_line_MHz": 0.148}, "H5": {"Vzz_1e21_V_per_m2": 2.84, "asymmetry": 0.03, "isotope": "2H", "quadrupole_coupling_size_MHz": 0.196, "highest_NQR_line_MHz": 0.149}, "H6": {"Vzz_1e21_V_per_m2": 2.84, "asymmetry": 0.03, "isotope": "2H", "quadrupole_coupling_size_MHz": 0.196, "highest_NQR_line_MHz": 0.149}, "H7": {"Vzz_1e21_V_per_m2": 2.88, "asymmetry": 0.03, "isotope": "2H", "quadrupole_coupling_size_MHz": 0.199, "highest_NQR_line_MHz": 0.151}, "H8": {"Vzz_1e21_V_per_m2": 2.77, "asymmetry": 0.03, "isotope": "2H", "quadrupole_coupling_size_MHz": 0.191, "highest_NQR_line_MHz": 0.145}, "H9": {"Vzz_1e21_V_per_m2": 2.88, "asymmetry": 0.02, "isotope": "2H", "quadrupole_coupling_size_MHz": 0.199, "highest_NQR_line_MHz": 0.151}, "H10": {"Vzz_1e21_V_per_m2": 2.76, "asymmetry": 0.09, "isotope": "2H", "quadrupole_coupling_size_MHz": 0.191, "highest_NQR_line_MHz": 0.147}, "H11": {"Vzz_1e21_V_per_m2": 2.73, "asymmetry": 0.1, "isotope": "2H", "quadrupole_coupling_size_MHz": 0.189, "highest_NQR_line_MHz": 0.146}, "H12": {"Vzz_1e21_V_per_m2": 2.68, "asymmetry": 0.1, "isotope": "2H", "quadrupole_coupling_size_MHz": 0.185, "highest_NQR_line_MHz": 0.143}, "H13": {"Vzz_1e21_V_per_m2": 2.82, "asymmetry": 0.09, "isotope": "2H", "quadrupole_coupling_size_MHz": 0.195, "highest_NQR_line_MHz": 0.151}, "H14": {"Vzz_1e21_V_per_m2": 3.21, "asymmetry": 0.16, "isotope": "2H", "quadrupole_coupling_size_MHz": 0.222, "highest_NQR_line_MHz": 0.175}, "H15": {"Vzz_1e21_V_per_m2": 2.71, "asymmetry": 0.1, "isotope": "2H", "quadrupole_coupling_size_MHz": 0.187, "highest_NQR_line_MHz": 0.145}, "H16": {"Vzz_1e21_V_per_m2": 2.83, "asymmetry": 0.04, "isotope": "2H", "quadrupole_coupling_size_MHz": 0.196, "highest_NQR_line_MHz": 0.149}, "H17": {"Vzz_1e21_V_per_m2": 2.89, "asymmetry": 0.03, "isotope": "2H", "quadrupole_coupling_size_MHz": 0.2, "highest_NQR_line_MHz": 0.151}, "H18": {"Vzz_1e21_V_per_m2": 2.68, "asymmetry": 0.1, "isotope": "2H", "quadrupole_coupling_size_MHz": 0.185, "highest_NQR_line_MHz": 0.143}, "H19": {"Vzz_1e21_V_per_m2": 2.91, "asymmetry": 0.03, "isotope": "2H", "quadrupole_coupling_size_MHz": 0.201, "highest_NQR_line_MHz": 0.153}, "Si": {"Vzz_1e21_V_per_m2": 3.36, "asymmetry": 0.14}, "C1": {"Vzz_1e21_V_per_m2": 1.49, "asymmetry": 0.01}, "C2": {"Vzz_1e21_V_per_m2": -0.99, "asymmetry": 0.28}, "C3": {"Vzz_1e21_V_per_m2": -0.97, "asymmetry": 0.27}, "C4": {"Vzz_1e21_V_per_m2": 2.56, "asymmetry": 0.51}, "C5": {"Vzz_1e21_V_per_m2": -2.9, "asymmetry": 0.07}, "C6": {"Vzz_1e21_V_per_m2": -3.45, "asymmetry": 0.25}, "C7": {"Vzz_1e21_V_per_m2": 5.33, "asymmetry": 0.06}, "C8": {"Vzz_1e21_V_per_m2": 5.4, "asymmetry": 0.05}, "C9": {"Vzz_1e21_V_per_m2": -1.02, "asymmetry": 0.19}, "P": {"Vzz_1e21_V_per_m2": -5.47, "asymmetry": 0.68}, "O1": {"Vzz_1e21_V_per_m2": 16.0, "asymmetry": 0.54, "Vzz_axis": "at 20° to its shortest bond (to C)", "isotope": "17O", "quadrupole_coupling_size_MHz": 9.93, "highest_NQR_line_MHz": 2.84}, "O2": {"Vzz_1e21_V_per_m2": 17.0, "asymmetry": 0.92, "Vzz_axis": "at 51° to the line to its nearest atom, an H", "isotope": "17O", "quadrupole_coupling_size_MHz": 10.5, "highest_NQR_line_MHz": 2.82}, "O3": {"Vzz_1e21_V_per_m2": 15.7, "asymmetry": 0.66, "Vzz_axis": "at 20° to its shortest bond (to C)", "isotope": "17O", "quadrupole_coupling_size_MHz": 9.7, "highest_NQR_line_MHz": 2.71}, "O4": {"Vzz_1e21_V_per_m2": 7.04, "asymmetry": 0.14, "Vzz_axis": "towards a neighbouring P", "isotope": "17O", "quadrupole_coupling_size_MHz": 4.36, "highest_NQR_line_MHz": 1.3}}}, "ground_state": {"method": "r²SCAN+rVV10", "program": "dft", "energy_above_hull_meV_per_atom": 270, "magnetic_order": "none"}, "notes_on_the_results": {"notes": ["By Löwdin's projections, O1's p orbital along the axis of Vzz holds 1.35 electrons, and the two across it 1.79 each on average; O2's p orbital along the axis of Vzz holds 1.30 electrons, and the two across it 1.80 each on average; O3's p orbital along the axis of Vzz holds 1.35 electrons, and the two across it 1.78 each on average. These counts move charge from anions to cations, so they compare only between sites with like neighbours, and to about 0.03 electron. In our tests such counts followed large changes of a gradient, but not always those of about 10%.", "Where the asymmetry is near 1, Vzz's sign and axis say little.", "The remaining notes are on the crystal's structure and ground state.", "Its volume ends 7% smaller than in the measured structure from which it began. The calculation leaves out thermal and zero-point expansion."]}, "run_times": {"this_property": ["r²SCAN+rVV10 single point with electric field gradients (68 atoms, 60 k-points): 25 s on 16 vCPUs (AMD EPYC).", "r²SCAN+rVV10 single point (68 atoms, 60 k-points): 47 s on 16 vCPUs (AMD EPYC).", "Together these used 19 vCPU-minutes."]}}